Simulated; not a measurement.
{"formula": "ScTiNi2Sn2", "space_group": "R3m", "property": "surface energy and work function", "of": {"face": "(0 0 0 1)", "terminations": ["Sn, with Ni at 0.88 Å beneath it as cut", "Sc, with Ni at 0.99 Å beneath it as cut"]}, "method": {"name": "r²SCAN on a slab", "program": "dft", "known_error": "In our r²SCAN tests, work functions were 0.2 eV too low on average and up to 0.7 (37 faces of 16 crystals), and five elements' mean surface energies within 21% of measurement; compounds' are untested."}, "notes": ["The slab has no spin, so any moment that Ni would take up at the face is left out.", "The surface stress is rough: in our test on one face of a metal, it went from 0.8 to 1.9 N/m with the mesh and the thickness.", "The cut breaks 19.2 Sc–Sn (3.02 Å), 6.4 Ni–Sn (2.76 Å) and 6.4 Sc–Ni (2.66 Å) bonds per nm², for the two new faces together.", "The slab's two sides differ, so its energy and stress are their means, and any pair of numbers is in the order of the terminations.", "The slab is bare and stoichiometric. A learned potential (PET-OMat) chose its cut and starting positions, from which r²SCAN relaxed it, with its middle held. A reconstruction may have been missed, and no other thickness was tried.", "The values leave out spin–orbit coupling."], "structure": {"cell": {"a": 4.242, "c": 20.988}, "sites": [["Sc", "3a", 0, 0, 0], ["Ti", "3a", 0, 0, 0.4977], ["Ni", "3a", 0, 0, 0.1266], ["Ni", "3a", 0, 0, 0.6196], ["Sn", "3a", 0, 0, 0.2464], ["Sn", "3a", 0, 0, 0.7512]], "relaxed_in": "r²SCAN", "starting_structure": "a calculated one from the Materials Project", "slab": {"atoms": 12, "thickness_A": 14.0, "surface_cell": {"a": 4.24, "b": 4.24, "gamma": 120.0}}}, "values": {"mean_surface_energy_J_per_m2": 1.47, "work_function_eV": [4.61, 3.01], "mean_tensile_surface_stress_averaged_over_directions_N_per_m": 0.0, "outer_atoms_move_out_from_slab_middle_A": [{"Sn": -0.22}, {"Sc": -0.13}]}, "ground_state": {"method": "r²SCAN", "program": "dft", "energy_above_hull_meV_per_atom": 6, "magnetic_order": "none"}, "run_times": {"this_property": ["The learned potential PET-OMat, first guess at the structure, which DFT may not use (6 atoms): 11 s on 4 vCPUs (AMD EPYC).", "The learned potential PET-OMat, screening and relaxations of candidate slabs, 3 runs (at most 112 atoms): from 53 s (1 face) to 2.6 min (13 faces) on 16 vCPUs (AMD EPYC), summing to 4.6 min.", "r²SCAN relaxation in a fixed cell (12 atoms, 81 k-points, cell with vacuum, 5 steps): 26 s on 4 vCPUs (Intel Xeon 6975P-C).", "r²SCAN relaxation in a fixed cell (30 atoms, 45 k-points, cell with vacuum, 4 steps): 5 s on one H100 GPU.", "r²SCAN single point, 3 runs: from 38 s (12 atoms, 169 k-points, cell with vacuum) to 3.8 min (6 atoms, 1,976 k-points) on 4 vCPUs (Intel Xeon), summing to 5.7 min.", "r²SCAN single point (30 atoms, 104 k-points, cell with vacuum): 5 s on one H100 GPU.", "r²SCAN relaxation in a fixed cell, 2 runs (cell with vacuum): 77 s (24 atoms, 45 k-points, 5 steps) and 1.8 min (48 atoms, 25 k-points, 7 steps) on 16 vCPUs.", "r²SCAN single point, 3 runs: from 48 s (12 atoms, 1,008 k-points) to 2.6 min (48 atoms, 56 k-points, cell with vacuum) on 16 vCPUs, summing to 5.7 min.", "r²SCAN single point (6 atoms, 1,872 k-points): 4.3 min on 4 vCPUs (Intel Xeon).", "Together these used 4.3 vCPU-hours and 11 s of an H100.", "These runs were for 4 cuts of its faces together."]}}